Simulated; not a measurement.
{"formula": "La4AlGe3", "space_group": "Pmm2", "property": "magnetic ground state among collinear orders", "method": {"name": "r²SCAN", "program": "dft", "known_error": "On metals with no moment on V to Ni or in an f shell in our tests, it told rightly whether a magnet has a net moment or is an antiferromagnet in 4 of 7, gave moments to 7 of 18 that have no magnetic order, and made weak magnets' moments several times too large. Its competing phases and elements may have used any of our builds. Put on one zero, their energies agreed within 0.13 meV per atom in nine of ten, but about one magnetic run in fifty ended in another state."}, "notes": ["The moments are spins alone, and a site's is that within a sphere whose radius is about 0.4 of its atom's shortest bond.", "A label such as La1 counts that element's sites, in the structure's order.", "r²SCAN can give a metal moments that are too large, or that the real one lacks, and can choose the wrong order."], "caution": "Some of these results are doubtful; see the notes after them.", "structure": {"cell": {"a": 4.159, "b": 4.596, "c": 11.567}, "sites": [["La", "1a", 0, 0, 0], ["La", "1b", 0, 0.5, 0.4948], ["La", "1c", 0.5, 0, 0.2798], ["La", "1d", 0.5, 0.5, 0.7831], ["Al", "1a", 0, 0, 0.7042], ["Ge", "1b", 0, 0.5, 0.2128], ["Ge", "1c", 0.5, 0, 0.567], ["Ge", "1d", 0.5, 0.5, 0.0677]], "relaxed_in": "r²SCAN", "starting_structure": "a calculated one from the Alexandria database"}, "values": {"magnetic_order": "ferrimagnetic", "kind_of_order_is_decided_in_this_method": false, "net_moment_μB_per_formula_unit": 0.06, "magnetisation_T": 0.003, "site_moments_μB": {"La1": -0.16, "La2": 0.17, "La3": 0.17, "La4": -0.15}, "spin_polarisation_at_fermi_level_percent": -10, "list_of_orders": [{"order": "spins opposed in all of the La1–La3 pairs at 3.85 Å and none of the La2–La4 pairs at 3.92 Å", "energy_meV_per_magnetic_atom": -7.5}, {"order": "the ground state's order (spins opposed in all of the La1–La3 pairs at 3.85 Å and all of the La2–La4 pairs at 3.92 Å)", "energy_meV_per_magnetic_atom": -5.9}, {"order": "another order (0.2 μB on only 1/4 of the La)", "energy_meV_per_magnetic_atom": -1.9}, {"order": "parallel spins", "energy_meV_per_magnetic_atom": 0}]}, "ground_state": {"method": "r²SCAN", "program": "dft", "energy_above_hull_meV_per_atom": 64}, "notes_on_the_results": {"notes": ["Another order lies about as low in the rougher runs, and the net moment is small, so the kind of order isn't decided.", "By their coarse meshes of k-points, the list's energies can be several meV off.", "The polarisation is averaged over about 0.1 eV, and is negative since it favours the minority spin.", "Spins are opposed in all of the La1–La3 pairs at 3.85 Å and in all of the La2–La4 pairs at 3.93 Å.", "This is the lowest state found from 30 collinear starts. The list's distances and energies, per La, are from rougher runs with fewer k-points, on the structure relaxed from parallel spins. With the two compared states relaxed and with the full k-points, this state lies 6.8 meV per La below parallel spins. The order that is lowest in the list ends 0.4 meV per La above this one. The list leaves out further states, from −1.6 up."]}}